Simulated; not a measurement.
{"material": "amorphous SiO₂/largely crystalline HfO₂ with an oxide layer of 75% B and 25% Ti", "family": "dipole layers between amorphous silica and largely crystalline hafnia", "design": {"dopant": "B", "codopant": "Ti", "share": 25}, "added_cations_1e14_per_cm2": {"B": 5.44, "Ti": 1.81}, "method": "Learned potentials made this structure. NEP89 quenched the two films, and PET-MAD relaxed them, and then, with every mass set to 25 u, melted the middle of the stack at 5000 K, held it at 3200 K for 4.5 ps, cooled it to 1400 K in 9 ps and then to 100 K, and relaxed it. r²SCAN at 500 eV (PAW, Γ point, dipole correction) then relaxed it for up to 12 steps, towards 0.12 eV/Å. Atoms tagged 0 stayed where the potentials put them, and those tagged 2 moved as one body. The undoped stacks' and crystalline oxides' values were calculated beforehand in the DFT code, with the same PAW files. A threshold shift is the vacuum step of a blank, which is the same stack with a layer of HfO₂, less this stack's.", "check_against_measurements": "This method missed its check: for six elements, differences between mean shifts were 0.32 V off, where 0.25 was allowed and predicting no change gives 0.44. That supports a large change's direction, and not its size. The other quantities are unchecked. No measured shift was compared for B. Measured with Ti alone, in other stacks: about +0.25 V for 1 nm of its oxide (Maeng et al., Applied Physics Letters 96, 082905, 2010).", "limits": "There is no silicon channel, gate metal or fixed charge, and the layer was put at the interface by hand. The potentials have no explicit long-range electrostatics. PET-MAD's energies favour large dipoles more than r²SCAN's do, so it probably exaggerates differences between layers. The slab's free faces can set its gap. The melt's height is fixed by an assumed volume for each oxide, which the added thickness mostly repeats.", "note": "This is one small glass. Its step scatters from glass to glass by 0.6 to 1.2 V, depending on the layer, so only the mean of many is a prediction. A state's shares are as the DFT code divides it among the atoms, and another division would give other shares.", "zero_of_the_shifts": "The blank only adds HfO₂ to HfO₂, which should shift nothing, yet its vacuum step lies 0.26 ± 0.05 V from that of the stack with no layer, for an unknown cause. So the zero of these shifts is unsure by about that much, and those from the blank were mostly more negative than the measured ones. This layer's mean shift is negative from the blank and positive from the stack with no layer, so the calculation doesn't show which way it moves a threshold.", "threshold_shift_of_all_cells_V": {"mean": -0.088, "standard_error": 0.072, "cells": 128, "mean_from_the_stack_with_no_layer": 0.177}, "r2SCAN": {"vacuum_step_hafnia_less_silica_eV": -0.609, "slab_gap_eV": 3.23, "highest_filled_state_shares": {"Si": 0.0, "O": 0.94, "Hf": 0.04, "Ti": 0.0, "B": 0.01}, "lowest_empty_state_shares": {"Si": 0.01, "O": 0.22, "Hf": 0.02, "Ti": 0.74, "B": 0.02}, "threshold_shift_V": -0.991, "largest_force_left_eV_per_angstrom": 0.056, "dopants": {"B": {"effective_coordination_number": 3.14, "oxygen_bond_angstrom": 1.39, "share_of_its_oxygens_on_Si": 0.21, "share_of_its_oxygens_on_Hf": 0.68}, "Ti": {"effective_coordination_number": 3.91, "oxygen_bond_angstrom": 1.851, "share_of_its_oxygens_on_Si": 0.25, "share_of_its_oxygens_on_Hf": 0.5}}, "Si_O_Si_bridges": 45, "oxygens_on_one_Si": 6, "O_O_bonds": 0}, "structure_from_the_learned_potentials": {"cell_angstrom": [10.5, 10.5, 28.0], "elements": "Si Si Si Si O Si O O O O O O O O Si O Si O O O O Si Si O Si O Si Si O Si O Si O O Si O O Si Si O Si O O O Si O Si O O O O O O O O Si O O O Si O O O O O O Si O O O Si O O O O Hf Hf Hf O O Hf O Hf O Hf O O Hf O O Hf Hf O O Hf Hf O O Hf Hf O O O O Hf O O Hf O Hf O O Hf O O O O O O O Hf O O O O Hf Hf O O O O O Hf Hf O O O O O O O O Hf Hf O Ti B O O O O O B O Ti O O B B O O O O B B", "tags": "101101010100101010011001100100000010100100011100110111110010110101011110122222222111122111122121111111221112212121212212111211212211122212122222111111111111111111111", "positions_angstrom": [[5.108, 9.897, 11.582], [0.029, 0.477, 5.999], [3.8, 1.932, 11.374], [1.326, 1.023, 9.625], [0.359, 4.674, 5.36], [8.918, 1.566, 10.179], [9.82, 3.483, 7.382], [8.378, 1.175, 11.67], [0.684, 6.24, 7.569], [6.63, 9.591, 11.928], [0.181, 1.954, 5.347], [3.672, 9.9, 7.651], [10.106, 7.54, 9.911], [10.15, 7.222, 5.371], [4.383, 3.935, 9.278], [7.643, 7.976, 5.448], [10.313, 6.196, 8.976], [6.54, 6.491, 7.247], [8.519, 3.264, 5.079], [4.008, 8.763, 12.023], [1.277, 8.509, 11.797], [5.299, 6.483, 8.258], [2.772, 0.63, 7.049], [10.255, 4.576, 14.288], [8.12, 10.177, 12.332], [7.267, 3.893, 7.301], [9.726, 9.904, 8.52], [1.98, 5.083, 10.859], [4.418, 3.445, 7.75], [9.18, 8.419, 5.875], [9.658, 9.838, 5.199], [4.358, 3.107, 6.18], [4.987, 6.878, 5.168], [2.139, 1.494, 8.278], [9.312, 5.57, 13.448], [1.559, 10.446, 6.207], [4.732, 0.872, 12.239], [0.732, 6.16, 5.939], [6.57, 6.749, 5.658], [5.258, 7.976, 8.85], [3.713, 6.039, 5.831], [9.44, 8.628, 7.494], [3.912, 6.239, 7.435], [4.726, 2.687, 10.277], [4.162, 9.154, 8.987], [2.752, 6.446, 11.272], [8.556, 4.02, 8.256], [9.779, 0.637, 7.443], [4.878, 10.203, 9.997], [10.031, 6.699, 12.533], [2.232, 6.563, 5.438], [0.039, 1.859, 10.133], [5.346, 5.267, 9.355], [9.222, 9.124, 11.777], [8.319, 2.94, 9.496], [10.27, 7.948, 11.52], [7.074, 5.351, 5.008], [8.817, 5.601, 8.579], [6.292, 5.7, 13.025], [9.993, 3.36, 5.77], [0.581, 5.246, 10.059], [2.458, 1.209, 10.817], [3.708, 4.437, 5.483], [0.683, 10.032, 9.292], [3.584, 1.677, 6.091], [8.378, 6.278, 14.657], [7.146, 3.866, 5.676], [2.896, 4.294, 9.792], [2.866, 8.516, 9.704], [8.593, 0.085, 9.469], [2.732, 8.061, 11.254], [5.812, 2.971, 5.446], [0.624, 0.214, 19.323], [0.612, 6.74, 22.939], [7.616, 6.739, 22.932], [4.115, 0.12, 21.462], [5.864, 2.785, 22.562], [7.615, 0.122, 21.463], [5.865, 4.256, 21.169], [9.367, 6.784, 20.976], [9.364, 2.785, 22.569], [5.368, 8.1, 18.225], [5.803, 6.275, 18.573], [3.429, 3.003, 18.263], [0.927, 8.196, 16.697], [5.866, 6.783, 20.976], [9.366, 4.256, 21.178], [0.598, 3.942, 15.923], [3.796, 8.9, 15.63], [5.596, 0.205, 16.873], [4.013, 9.356, 17.528], [7.615, 5.37, 21.459], [7.611, 3.933, 22.989], [1.002, 3.006, 19.142], [0.615, 5.372, 21.465], [5.863, 6.324, 14.868], [7.536, 0.091, 19.297], [4.017, 6.805, 14.52], [9.342, 2.944, 18.992], [2.255, 1.408, 18.921], [0.38, 10.125, 16.42], [6.432, 8.247, 15.024], [2.362, 1.536, 20.979], [2.364, 9.508, 21.178], [9.28, 10.154, 18.309], [2.441, 0.493, 17.105], [1.866, 7.67, 15.039], [0.613, 0.123, 21.465], [5.867, 1.533, 20.979], [4.037, 3.742, 16.323], [2.361, 6.787, 20.981], [4.112, 5.441, 19.337], [4.115, 5.371, 21.46], [5.314, 4.07, 14.751], [4.116, 6.737, 22.935], [5.207, 5.47, 16.8], [9.364, 9.507, 21.173], [4.116, 3.93, 22.987], [4.139, 0.392, 19.225], [5.866, 9.505, 21.172], [6.115, 1.464, 18.812], [10.1, 6.572, 16.353], [7.631, 5.686, 19.343], [0.614, 1.49, 22.94], [6.385, 1.322, 14.952], [9.363, 6.31, 18.519], [2.365, 2.784, 22.565], [9.715, 4.302, 17.496], [7.613, 9.181, 22.99], [0.612, 9.182, 22.99], [5.702, 2.524, 17.073], [9.98, 8.197, 18.34], [2.296, 4.633, 18.882], [2.364, 8.035, 22.566], [4.115, 9.18, 22.989], [0.615, 3.933, 22.992], [2.175, 4.81, 16.896], [7.615, 1.49, 22.939], [0.581, 5.594, 19.351], [4.114, 1.488, 22.934], [2.365, 4.257, 21.176], [9.364, 1.536, 20.982], [5.865, 8.033, 22.562], [9.364, 8.034, 22.562], [9.311, 1.535, 17.747], [7.097, 9.875, 15.384], [6.986, 4.592, 12.671], [8.226, 9.62, 16.693], [6.428, 3.328, 12.6], [8.197, 10.201, 13.925], [1.743, 4.289, 12.262], [8.353, 4.683, 12.501], [8.761, 6.496, 15.97], [7.84, 6.53, 16.957], [5.386, 2.508, 13.848], [2.419, 8.184, 17.896], [3.573, 2.902, 12.719], [2.535, 3.739, 13.244], [3.228, 7.799, 15.031], [2.43, 3.871, 14.579], [0.916, 1.98, 16.039], [4.188, 1.874, 15.43], [7.381, 2.905, 19.22], [5.435, 1.456, 16.107], [1.231, 0.71, 16.438]]}, "structure_after_r2SCAN": {"cell_angstrom": [10.5, 10.5, 28.0], "elements": "Si Si Si Si O Si O O O O O O O O Si O Si O O O O Si Si O Si O Si Si O Si O Si O O Si O O Si Si O Si O O O Si O Si O O O O O O O O Si O O O Si O O O O O O Si O O O Si O O O O Hf Hf Hf O O Hf O Hf O Hf O O Hf O O Hf Hf O O Hf Hf O O Hf Hf O O O O Hf O O Hf O Hf O O Hf O O O O O O O Hf O O O O Hf Hf O O O O O Hf Hf O O O O O O O O Hf Hf O Ti B O O O O O B O Ti O O B B O O O O B B", "tags": "101101010100101010011001100100000010100100011100110111110010110101011110122222222111122111122121111111221112212121212212111211212211122212122222111111111111111111111", "positions_angstrom": [[5.089, 9.938, 11.557], [0.029, 0.477, 5.999], [3.746, 1.939, 11.327], [1.304, 1.025, 9.61], [0.359, 4.674, 5.36], [8.898, 1.582, 10.147], [9.82, 3.483, 7.382], [8.337, 1.238, 11.63], [0.684, 6.24, 7.569], [6.616, 9.643, 11.884], [0.181, 1.954, 5.347], [3.672, 9.9, 7.651], [10.072, 7.621, 9.844], [10.15, 7.222, 5.371], [4.359, 3.962, 9.26], [7.643, 7.976, 5.448], [10.285, 6.245, 8.952], [6.54, 6.491, 7.247], [8.519, 3.264, 5.079], [3.983, 8.812, 11.989], [1.262, 8.577, 11.726], [5.299, 6.483, 8.258], [2.772, 0.63, 7.049], [10.048, 4.643, 14.061], [8.094, 10.248, 12.294], [7.267, 3.893, 7.301], [9.726, 9.904, 8.52], [1.946, 5.134, 10.801], [4.418, 3.445, 7.75], [9.18, 8.419, 5.875], [9.658, 9.838, 5.199], [4.358, 3.107, 6.18], [4.987, 6.878, 5.168], [2.139, 1.494, 8.278], [9.147, 5.674, 13.23], [1.559, 10.446, 6.207], [4.7, 0.915, 12.196], [0.732, 6.16, 5.939], [6.57, 6.749, 5.658], [5.268, 7.98, 8.842], [3.713, 6.039, 5.831], [9.44, 8.628, 7.494], [3.912, 6.239, 7.435], [4.653, 2.679, 10.217], [4.166, 9.15, 8.978], [2.722, 6.472, 11.277], [8.556, 4.02, 8.256], [9.779, 0.637, 7.443], [4.866, 10.222, 9.97], [9.995, 6.784, 12.424], [2.232, 6.563, 5.438], [0.018, 1.867, 10.099], [5.352, 5.269, 9.356], [9.219, 9.22, 11.744], [8.299, 2.951, 9.48], [10.252, 8.042, 11.449], [7.074, 5.351, 5.008], [8.817, 5.601, 8.579], [6.08, 5.898, 12.765], [9.993, 3.36, 5.77], [0.545, 5.312, 10.033], [2.414, 1.185, 10.812], [3.708, 4.437, 5.483], [0.681, 10.033, 9.28], [3.584, 1.677, 6.091], [8.183, 6.39, 14.404], [7.146, 3.866, 5.676], [2.873, 4.373, 9.726], [2.869, 8.501, 9.672], [8.58, 0.095, 9.446], [2.716, 8.086, 11.233], [5.812, 2.971, 5.446], [0.442, 0.447, 19.066], [0.415, 6.981, 22.676], [7.419, 6.981, 22.668], [3.918, 0.362, 21.198], [5.668, 3.027, 22.298], [7.418, 0.364, 21.2], [5.668, 4.497, 20.906], [9.17, 7.026, 20.713], [9.167, 3.026, 22.305], [5.153, 8.326, 17.972], [5.597, 6.508, 18.326], [3.243, 3.233, 18.003], [0.713, 8.398, 16.397], [5.669, 7.025, 20.713], [9.168, 4.498, 20.914], [0.399, 4.14, 15.736], [3.67, 9.135, 15.356], [5.455, 0.412, 16.643], [3.816, 9.587, 17.258], [7.418, 5.612, 21.195], [7.414, 4.174, 22.726], [0.812, 3.225, 18.875], [0.418, 5.614, 21.201], [5.704, 6.506, 14.64], [7.346, 0.302, 19.061], [3.861, 7.004, 14.306], [9.151, 3.129, 18.75], [2.072, 1.638, 18.656], [0.185, 10.331, 16.161], [6.268, 8.434, 14.8], [2.164, 1.778, 20.716], [2.167, 9.75, 20.914], [9.107, 10.344, 18.121], [2.257, 0.701, 16.845], [1.717, 7.935, 14.76], [0.416, 0.364, 21.201], [5.67, 1.774, 20.715], [3.875, 3.946, 16.094], [2.164, 7.028, 20.717], [3.919, 5.667, 19.078], [3.918, 5.613, 21.197], [5.237, 4.263, 14.558], [3.92, 6.979, 22.671], [5.012, 5.685, 16.562], [9.167, 9.749, 20.909], [3.919, 4.172, 22.724], [3.943, 0.618, 18.965], [5.669, 9.746, 20.909], [5.936, 1.684, 18.58], [9.922, 6.74, 16.057], [7.43, 5.928, 19.081], [0.417, 1.732, 22.676], [6.338, 1.547, 14.79], [9.168, 6.512, 18.265], [2.168, 3.026, 22.301], [9.507, 4.506, 17.253], [7.416, 9.423, 22.726], [0.415, 9.424, 22.726], [5.548, 2.748, 16.86], [9.81, 8.387, 18.068], [2.102, 4.865, 18.633], [2.166, 8.277, 22.302], [3.918, 9.421, 22.725], [0.418, 4.174, 22.728], [1.98, 5.05, 16.658], [7.418, 1.732, 22.675], [0.381, 5.811, 19.088], [3.917, 1.73, 22.67], [2.168, 4.499, 20.912], [9.167, 1.777, 20.719], [5.668, 8.275, 22.298], [9.167, 8.276, 22.299], [9.095, 1.714, 17.509], [6.928, 10.036, 15.247], [6.795, 4.806, 12.409], [8.018, 9.725, 16.562], [6.288, 3.52, 12.357], [8.157, 10.323, 13.878], [1.643, 4.278, 12.138], [8.164, 4.92, 12.207], [8.574, 6.654, 15.707], [7.652, 6.726, 16.68], [5.349, 2.696, 13.684], [2.216, 8.416, 17.572], [3.502, 2.959, 12.617], [2.447, 3.779, 13.12], [3.085, 8.03, 14.784], [2.329, 3.986, 14.437], [0.714, 2.192, 15.848], [4.1, 2.059, 15.192], [7.203, 3.115, 19.005], [5.326, 1.669, 15.898], [1.037, 0.912, 16.2]]}, "run_times": ["melt and quench of 2 cells with the learned potential PET-MAD, 64 runs (165 atoms): 2,406 to 5,073 s each on 4 vCPUs (AMD EPYC, Intel Xeon).", "r²SCAN relaxation, 128 runs (165 atoms): 118 to 1,093 s each on 16 vCPUs (AMD EPYC, Intel Xeon).", "HSE06 single point, 4 runs (165 atoms): 463 to 652 s each on 16 vCPUs (AMD EPYC, Intel Xeon)."]}